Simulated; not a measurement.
{"formula": "SrAlTcO5", "space_group": "C2/c", "property": "relaxed structure and formation energy", "method": {"name": "r²SCAN", "program": "dft", "known_error": "On oxides and halides in our tests, it missed measured formation enthalpies by 0.07 eV per atom and volumes by 1% on average. Its competing phases and elements may have used any of our builds. Put on one zero, their energies agreed within 0.13 meV per atom in nine of ten, but about one magnetic run in fifty ended in another state."}, "notes": ["A learned potential took the relaxation's first steps, and DFT finished it. No distortion of lower symmetry was looked for, except any that an order of spins or orbitals brings, so the crystal may be unstable against one.", "The hull is built from a list of measured and predicted phases of these elements, in the same method. Most of those were relaxed by a learned potential and then loosely by DFT, which in a few left the potential's cell as it was.", "In our tests the cohesive energies of 22 transition metals missed by 0.4 eV per atom on average, and a compound carries its elements' errors in proportion.", "The density takes Tc's mass number as 98.", "A label such as O1 counts that element's sites, in the structure's order.", "The formation energy is relative to fcc Sr (ferromagnetic in r²SCAN, unlike the real metal; the moments lower that metal by about 8 meV per Sr atom), fcc Al, hcp Tc and O₂ molecules.", "Our list of phases has no other structure of this formula, so none was compared.", "Technetium has no stable isotope, so this crystal is radioactive.", "Its gap is called direct or indirect in the zone of the magnetic cell, which is twice as large as the crystal's primitive cell and folds its bands.", "r²SCAN can choose the wrong magnetic order, or give one to a crystal that really has none."], "caution": "Some of these results are doubtful; see the notes after them.", "values": {"formation_energy_eV_per_atom": -2.582, "energy_above_hull_meV_per_atom": 60, "cohesive_energy_eV_per_atom": 5.81, "band_gap_eV": 0.1, "gap_is_direct": true, "least_direct_gap_eV": 0.1, "density_g_per_cm3": 4.74, "volume_Å3_per_atom": 12.81, "magnetic_order": "antiferromagnetic", "kind_of_order_is_decided_in_this_method": true, "net_moment_μB_per_formula_unit": 0.0, "dimensions_of_bonding": 3, "is_polar": false, "nearest_neighbours_Å": {"Al–O": 1.76, "Tc–O": 1.87, "Sr–O": 2.53}, "neighbours": {"Sr": "9 O (7 at 2.53 to 2.63 and 2 at 3.43 Å) and 1 Al at 3.25 Å [2 more O at 3.64 Å]", "Al": "4 O (2 at 1.76 and 2 at 1.77 Å) [AlO₄ tetrahedron, angles 101 to 113°]", "Tc": "6 O (2 at 1.87, 2 at 1.96 and 2 at 2.00 Å) [TcO₆ octahedron]", "O1": "2 Tc at 1.87 Å (152° apart) and 1 Sr at 2.56 Å", "O2": "1 Al at 1.76 Å, 1 Tc at 2.00 Å (Al–O–Tc 126°) and 2 Sr at 2.53 and 2.63 Å", "O3": "1 Al at 1.77 Å, 1 Tc at 1.96 Å (Al–O–Tc 146°) and 2 Sr at 2.53 and 3.43 Å"}, "shortest_distances_of_other_pairs_Å": {"Al–Tc": 3.36, "Sr–Tc": 3.48, "Tc–Tc": 3.63, "Al–Al": 3.97}, "lowest_mixture_of_other_formulas": [{"formula": "SrTcO4", "space_group": "I4_1/a", "share_of_atoms": 0.375, "formation_energy_eV_per_atom": -2.267, "structure_is_from": "OQMD"}, {"formula": "Al2O3", "space_group": "R-3c", "share_of_atoms": 0.312, "formation_energy_eV_per_atom": -3.308, "structure_is_from": "the Materials Project"}, {"formula": "SrTcO3", "space_group": "Imma", "share_of_atoms": 0.312, "formation_energy_eV_per_atom": -2.427, "structure_is_from": "the Materials Project"}], "energy_above_that_mixture_meV_per_atom": 60}, "structure": {"cell": {"a": 6.821, "b": 9.091, "c": 7.267, "beta": 114.56}, "sites": [["Sr", "4e", 0, 0.3316, 0.25], ["Al", "4e", 0, 0.6894, 0.25], ["Tc", "4a", 0, 0, 0], ["O", "4e", 0, 0.0505, 0.25], ["O", "8f", 0.0954, 0.2039, 0.6015], ["O", "8f", 0.1996, 0.4343, 0.9063]], "relaxed_in": "r²SCAN", "before_relaxation": {"source": "a calculated one from the Alexandria database", "space_group": "C2/c", "cell": {"a": 6.908, "b": 9.168, "c": 7.366, "beta": 114.83}, "sites": [["Sr", "4e", 0, 0.3301, 0.25], ["Al", "4e", 0, 0.6894, 0.25], ["Tc", "4a", 0, 0, 0], ["O", "4e", 0, 0.0474, 0.25], ["O", "8f", 0.0951, 0.2059, 0.6007], ["O", "8f", 0.1989, 0.4355, 0.9042]]}}, "notes_on_the_results": {"notes": ["Through its 9 O, Sr shares edges with 4 Sr, 3 Al and 4 Tc, and corners with 2 Al and 2 Tc. Through its 4 O, Al shares edges with 3 Sr, and corners with 2 Sr and 4 Tc. Through its 6 O, Tc shares edges with 4 Sr, and corners with 2 Sr, 4 Al and 2 Tc (Tc–O–Tc 152°).", "Without a U, the gap in r²SCAN of a compound with moments on an open d shell can be several times too narrow."]}, "run_times": {"relaxation_and_ground_state": ["The learned potential PET-MAD, first guess at the structure, which DFT may not use (16 atoms): 10 s on 4 vCPUs (AMD EPYC).", "r²SCAN single point, 2 runs (16 atoms): 11 s (100 k-points, light settings) and 42 s (48 k-points, spin-polarised) on 4 vCPUs (Intel Xeon).", "r²SCAN single point, 22 runs (spin-polarised): from 5 s (16 atoms, 100 k-points, light settings) to 91 s (32 atoms, 120 k-points) on 16 vCPUs, summing to 10 min.", "r²SCAN relaxation, 6 runs (spin-polarised): from 21 s (32 atoms, 50 k-points, 6 steps) to 3.1 min (32 atoms, 112 k-points, 7 steps) on 16 vCPUs, summing to 7.7 min.", "r²SCAN single point with band energies, 2 runs (32 atoms, 96 k-points, spin-polarised): 33 s (bands at 12 k-points) and 1.8 min (bands at 124 k-points) on 16 vCPUs (Intel Xeon).", "Together these used 5.5 vCPU-hours."]}}